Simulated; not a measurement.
{"formula": "C6H8CoO4", "space_group": "C2/c", "property": "magnetic ground state among collinear orders", "method": {"name": "r²SCAN+rVV10", "program": "dft", "known_error": "On insulators without a U in our tests, it told rightly whether a magnet has a net moment or is an antiferromagnet in 124 of 135, missed measured ordered moments by 0.4 μB on average, and gave an order to 9 of 22 that really have none. Its competing phases and elements may have used one too. Put on one zero, their energies agreed within 0.13 meV per atom in nine of ten, but about one magnetic run in fifty ended in another state."}, "notes": ["The moments are spins alone, and a site's is that within a sphere whose radius is about 0.4 of its atom's shortest bond.", "A label such as O1 counts that element's sites, in the structure's order.", "Without a U, the gap in r²SCAN+rVV10 of a compound with moments on an open d shell can be several times too narrow."], "caution": "Some of these results are doubtful; see the notes after them.", "structure": {"cell": {"a": 13.325, "b": 11.47, "c": 4.673, "beta": 109.17}, "sites": [["Co", "4e", 0, 0.0685, 0.25], ["H", "8f", 0.0775, 0.3452, 0.1387], ["H", "8f", 0.1156, 0.395, 0.8295], ["H", "8f", 0.1992, 0.4202, 0.2073], ["H", "8f", 0.2287, 0.2047, 0.2817], ["C", "8f", 0.1258, 0.1562, 0.8491], ["C", "8f", 0.1447, 0.3578, 0.0572], ["C", "8f", 0.2018, 0.2422, 0.0545], ["O", "8f", 0.099, 0.0672, 0.9729], ["O", "8f", 0.0936, 0.1755, 0.5695]], "relaxed_in": "r²SCAN+rVV10", "starting_structure": "a measured one from the Crystallography Open Database"}, "values": {"magnetic_order": "ferromagnetic", "kind_of_order_is_decided_in_this_method": false, "net_moment_μB_per_formula_unit": 3.0, "magnetisation_T": 0.21, "site_moments_μB": {"Co": 2.55, "O1": 0.06, "O2": 0.04}, "list_of_orders": [{"order": "spins opposed in none of the Co–Co pairs at 2.82 Å and all at 7.55 Å", "energy_meV_per_magnetic_atom": -0.2}, {"order": "spins opposed in none of the Co–Co pairs at 2.82 Å and half at 7.55 Å", "energy_meV_per_magnetic_atom": -0.1}, {"order": "parallel spins", "energy_meV_per_magnetic_atom": 0}, {"order": "spins opposed in 1/4 of the Co–Co pairs at 2.82 Å and half at 7.55 Å", "energy_meV_per_magnetic_atom": 7.2}, {"order": "spins opposed in all of the Co–Co pairs at 2.82 Å and all at 7.55 Å", "energy_meV_per_magnetic_atom": 29}]}, "ground_state": {"method": "r²SCAN+rVV10", "program": "dft", "energy_above_hull_meV_per_atom": 110}, "notes_on_the_results": {"notes": ["By their coarse meshes of k-points, the list's energies can be several meV off.", "The magnetic order is undecided, since the lowest states are too close to rank with confidence. One of them has opposed spins and no net moment, and the values are for another.", "No state is clearly lower than this one, of those found from 11 collinear starts. The list's distances and energies, per Co, are from rougher runs with fewer k-points, on the structure relaxed from parallel spins. With the full k-points, and relaxed only where that promised a gain, the best other state lies 0.2 meV per Co lower. That is so slight that parallel spins are shown by convention. The list leaves out further states, from +14.4 up."]}}